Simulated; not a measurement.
{"formula": "Sc2HfAuN", "space_group": "P4/mmm", "property": "electric field gradients and quadrupole couplings", "method": {"name": "r²SCAN", "program": "dft", "known_error": "These runs use's own PAW data, which differ from the ground state's."}, "notes": ["The gradients are for atoms at rest. Vzz is the tensor's principal value of largest size. A coupling is the size of eQVzz/h, for the isotope's tabulated quadrupole moment Q (Stone, IAEA, INDC(NDS)-0833, 2021).", "Spin–orbit coupling is left out, which can move the gradients at and beside Hf and Au. In our tests it moved some heavy elements' by next to nothing, and Bi's in Bi₂Se₃ by over half."], "caution": "Some of these results are doubtful; see the notes after them.", "structure": {"cell": {"a": 4.358, "c": 4.405}, "sites": [["Sc", "2e", 0, 0.5, 0.5], ["Hf", "1a", 0, 0, 0], ["Au", "1c", 0.5, 0.5, 0], ["N", "1b", 0, 0, 0.5]], "relaxed_in": "r²SCAN", "starting_structure": "a calculated one from the Alexandria database"}, "values": {"sites": {"Sc": {"Vzz_1e21_V_per_m2": -6.25, "asymmetry": 0.34, "isotope": "45Sc", "quadrupole_coupling_size_MHz": 33.3, "highest_NQR_line_MHz": 7.04}, "Hf": {"Vzz_1e21_V_per_m2": -31.9, "asymmetry": 0.0, "isotope": "177Hf", "quadrupole_coupling_size_MHz": 2601, "highest_NQR_line_MHz": 557}, "Au": {"Vzz_1e21_V_per_m2": 1.7, "asymmetry": 0.0, "Vzz_axis": "along c", "isotope": "197Au", "quadrupole_coupling_size_MHz": 22.5, "highest_NQR_line_MHz": 11.3}, "N": {"Vzz_1e21_V_per_m2": -0.01}}}, "ground_state": {"method": "r²SCAN", "program": "dft", "energy_above_hull_meV_per_atom": 35, "magnetic_order": "none"}, "notes_on_the_results": {"notes": ["By Löwdin's projections in the DFT code, Au's d orbitals hold 9.48 electrons, and dxy + dx²−y² − (dxz + dyz)/2 − dz² is −0.04, with z along the axis of Vzz. These counts move charge from anions to cations, so they compare only between sites with like neighbours, and to about 0.03 electron. A positive imbalance makes Vzz more positive, but uneven p orbitals, which aren't counted, often outweigh it.", "The gradient at Au is less sure than the known error says. Those of linear gold(I) were 11 to 38% too small, and those of square-planar gold(III) up to 1.9 mm/s off, most of all where the measured one is near zero.", "At Sc, Hf and N, a coarser mesh of k-points may change the gradient by up to a quarter, or by 0.04 × 10²¹ V/m² where it is small.", "At N the asymmetry comes out as 0.00, and 14N's coupling and highest NQR line as 0.0056 and 0.0042 MHz. Only Vzz is given as a value, and it shows only that the gradient is near zero, since in a metal so small a one may be mostly the k-mesh's noise."]}, "run_times": {"this_property": ["r²SCAN single point with electric field gradients (5 atoms, 4,394 k-points): 68 s on 4 vCPUs (Intel Xeon).", "r²SCAN single point with electric field gradients on a coarser k-mesh as a check (5 atoms, 2,178 k-points): 20 s on 4 vCPUs (Intel Xeon).", "r²SCAN single point (5 atoms, 1,008 k-points): 14 s on 4 vCPUs (AMD EPYC).", "Together these used 6.8 vCPU-minutes."]}}